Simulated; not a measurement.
{"formula": "Tl2PuTa3O12", "space_group": "R-3m", "property": "Bader charges", "method": {"name": "r²SCAN+U (U = 1 eV on Pu), with Bader's analysis of the density", "program": "our DFT code", "known_error": "In our tests on over 100 crystals, our DFT code's and VASP's mean charges of an element differed by 0.01 e in the median, and by about 0.3 e at most, in perchlorates, where our DFT code's match a calculation with all the electrons."}, "notes": ["Sites are numbered by element in the order of the structure's list, and are given only where an element's atoms differ by 0.05 e or more.", "A Bader charge is not an oxidation state: in a salt it's usually smaller, and in an alloy it also counts how the atoms share the space.", "Our own script averages the atoms' charges, and gives any maximum of the density on a bond between two like atoms of a non-metal or metalloid to those atoms.", "The values leave out spin–orbit coupling.", "The remaining notes are on the crystal's structure and ground state.", "With spin–orbit coupling a gap in r²SCAN+U is usually too narrow, so it needn't be nearer the real one than the gap without.", "r²SCAN+U can choose the wrong magnetic order, or give one to a crystal that really has none."], "caution": "The crystal's structure or ground state is in some doubt; see the notes after the results.", "structure": {"cell": {"a": 7.373, "c": 18.655}, "sites": [["Tl", "6c", 0, 0, 0.4031], ["Pu", "3a", 0, 0, 0], ["Ta", "9d", 0.5, 0, 0.5], ["O", "18h", 0.1266, 0.8734, 0.1857], ["O", "18h", 0.1271, 0.8729, 0.9379]], "relaxed_in": "r²SCAN+U (U = 1 eV on Pu)", "starting_structure": "a calculated one from the Alexandria database"}, "values": {"mean_charges_e": {"Tl": 0.87, "Pu": 2.83, "Ta": 3.07, "O": -1.15}, "charges_of_unlike_sites_e": {"O1": -1.25, "O2": -1.05}, "mean_basin_volumes_Å3": {"Tl": 34.4, "Pu": 12.9, "Ta": 9.0, "O": 15.2}}, "ground_state": {"method": "r²SCAN+U", "program": "our DFT code", "energy_above_hull_meV_per_atom": 142, "magnetic_order": "antiferromagnetic"}, "notes_on_the_results": {"notes": ["The remaining notes are on the crystal's structure and ground state.", "The ground state's moments on plutonium are the spins alone, without the orbital moments that spin–orbit coupling brings. The real moments on plutonium, and their order, may be quite different, or they may vanish.", "The ground state's band edges weren't searched for again with spin–orbit coupling, so its gap with that may be too wide."]}, "run_times": {"this_property": ["Our DFT code, r²SCAN+U single point with Bader charges (36 atoms, 64 k-points, spin-polarised): 61 s on 16 vCPUs (Intel Xeon)."]}}